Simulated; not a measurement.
{"formula": "Ti3NS3", "space_group": "P2_1/m", "property": "optical response and colour of a metal", "method": {"name": "r²SCAN", "program": "dft", "known_error": "In our tests on 21 metals, its reflectance near 633 nm missed the measured one by 4 percentage points in the median, but by 19 to 28 in copper, TiN and AuAl₂, and in an earlier test by 38 in VN."}, "notes": ["The spectrum is that of independent particles, without local fields or spin–orbit coupling. The free electrons' damping isn't calculated, but taken as 0.1 eV. The transitions between bands are smeared by 0.1 eV, and their lifetimes, which would smooth peaks and dips, are left out.", "A reflectance is a flat surface's at normal incidence, and the colour is that of its mirror reflection in daylight. They and ε are means over polarisations. The film is free-standing and has that mean ε, and the sunlight is AM1.5G. The sphere is far smaller than the wavelength, and a value for a range is a mean over photon energy.", "The lowest plasmon is taken as the first energy at which ε₁ rises through zero with an ε₂ under 2, or under 5 if that zero is sharp. The strongest peak of energy loss can lie far higher. Over 8 eV ε₁ often grazes zero, so the plasmon can be many eV wide, and another zero could have counted. Its energy hasn't been tested against measurement."], "structure": {"cell": {"a": 6.766, "b": 3.298, "c": 9.441, "beta": 90.76}, "sites": [["Ti", "2e", 0.0936, 0.25, 0.3909], ["Ti", "2e", 0.1195, 0.25, 0.8402], ["Ti", "2e", 0.6827, 0.25, 0.3784], ["N", "2e", 0.1181, 0.25, 0.6194], ["S", "2e", 0.1322, 0.25, 0.1287], ["S", "2e", 0.6249, 0.25, 0.6257], ["S", "2e", 0.6303, 0.25, 0.1311]], "relaxed_in": "r²SCAN", "starting_structure": "a calculated one from the Alexandria database"}, "values": {"unscreened_plasma_energy_of_free_electrons_eV": 2.29, "least_unscreened_plasma_energy_over_polarisations_eV": 0.78, "polarisation_of_plasmon_and_onset": "in the direction in which the crystal conducts best", "lowest_plasmon_eV": 21.52, "interband_onset_eV": null, "reflectance_percent": {"450 nm": 33, "550 nm": 42, "633 nm": 46, "650 nm": 46}, "permittivity_at_633_nm": {"ε1": 4.9, "ε2": 13}, "interband_ε2": {"0.5 eV": 21, "0.75 eV": 16, "1 eV": 17, "1.25 eV": 24, "1.5 eV": 18, "2 eV": 13, "3 eV": 7.4, "5 eV": 9.4}, "colour_CIELAB": {"L*": 71, "a*": -1, "b*": 10, "C*": 10}, "sunlight_absorbed_by_an_opaque_piece_percent": 54, "daylight_through_a_10_nm_film_percent": 35, "width_of_hyperbolic_range_eV": 0.01, "absorption_of_a_small_sphere_in_water_um2_per_um3": {"400 to 700 nm": 19, "700 to 1350 nm": 5.7}, "mean_interband_ε2_from_800_to_2500_nm": 19}, "ground_state": {"method": "r²SCAN", "program": "dft", "energy_above_hull_meV_per_atom": 94, "magnetic_order": "none"}, "notes_on_the_results": {"notes": ["The free electrons' plasma energy is 2.29 eV (3.5 along b, 1.6 along c and 0.8 perpendicular to the bc plane). The plasmon is given for light polarised in the direction in which the crystal conducts best. That polarisation's ε₁ first rises through zero at 1.01 eV, but with an ε₂ of 12 that is too damped to count as a plasmon. The lowest zero that is sharp, or has little loss, is the plasmon at 21.52 eV.", "Up to 8 eV, the mean ε₂ of the transitions between bands has local peaks of 24 at 1.3 eV and 10 at 4.7 eV. For light polarised in the direction in which the crystal conducts best, the ε₂ of the transitions between bands is already over 1 at 0.3 eV, the lowest energy that is looked at, so no onset is given. A clear window, in which it stays under 1 just above the plasmon, is looked for only where the plasmon lies under 5 eV.", "At 633 nm, by axis, ε is −2.4 + 7.6i at 30° from c, 3.8 + 14i along b and 13 + 18i at 29° from a. Depending on the polarisation, the reflectance runs from 44 to 47%, a contrast of 3 points.", "The absorption of a small sphere of it in water has no strong, clear peak between 0.5 and 5 eV, but rises to 42 μm² per μm³ by 5 eV. The sphere's plasmon needs ε₁ near −3.5 and a small ε₂.", "From 5.33 eV to 6.83 eV, ε₁ is negative for one polarisation and positive for another, and that is the widest of several such stretches. But to count as hyperbolic it has to be larger in size than ε₂ in both, and no such range is 0.05 eV wide. Within that stretch it comes nearest at 5.84 eV, where ε is −0.86 + 7.0i along b and 1.2 + 6.5i at 30° from c."]}, "run_times": {"this_property": ["r²SCAN single point with independent-particle optics (14 atoms, 280 k-points, 140-point k-mesh for the optics, 155 bands, k·p interpolation between the k-points): 66 s on 16 vCPUs (AMD EPYC)."]}}